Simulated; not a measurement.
{"property": "hyperfine couplings of a paramagnetic defect, as ESR and ENDOR would see them", "host": "wurtzite GaN", "formula": "GaN", "defect": "Be on a site of Ga next to Fe on a site of Ga", "symbol": "Be_Ga–Fe_Ga", "charge": -1, "spin_S": "5/2", "method": "Every coupling is calculated by DFT, and not measured, in the plane-wave PAW program VASP 6.6.1 (a patched build), with the tensors as in Szász, Hornos, Marsman and Gali (Phys. Rev. B 88, 075202). Each is under its method's name: the screened hybrid HSE06; DD-PBE0, an unscreened hybrid with a share of 1/ε∞ = 0.184 of exact exchange (with ε∞ from r²SCAN in our DFT code); the meta-GGA r²SCAN; or the GGA PBEsol. With less exact exchange a trapped carrier tends to spread further. The cell has 156 sites, on r²SCAN's lattice from our DFT code, with the Γ point alone, a cutoff of 405 eV and the PAW files Be_sv, Fe_pv, Ga_d_GW and N. The starting structure and the spin came from an earlier search over sites, shapes and spins, in r²SCAN and HSE06 in our DFT code. HSE06 relaxed it at that spin, aiming at forces under 0.05 eV/Å. Each method was then made self-consistent at that one structure and spin, from HSE06's orbitals. To show the one k-point's error, which is probably smaller in the hybrids, PBEsol was also run on a 2×2×2 Monkhorst–Pack mesh. The contact term includes VASP's perturbative term for the core's polarisation at Fe and N, which VASP finds with a GGA's potential in every method. It leaves out the frozen core's polarisation at Ga. No zero-field splitting is given, since this method can't give one for spins on heavier atoms or on separate anions. The calculation is scalar-relativistic, with no spin–orbit coupling, and so has no g shift and no orbital term. It has no vibrations either. Nuclear spins, moments and abundances are from EasySpin's table, after Stone (IAEA INDC(NDS)-0658 and 0650).", "lab_check": "For transition-metal guests' own nuclei, the method missed its check against 28 measured couplings: HSE06's median error in a coupling's size was 39%, with 8 within 30%. DD-PBE0's was 39%, r²SCAN's 51% and PBEsol's 48%. Even the 16 d³ and d⁵ ions of V to Fe, which have little orbital moment, were all too small in size in HSE06, by 30 to 57%. The 5 d⁷ and d⁸ ions of Co, Ni and Cu, whose orbital term is left out, were all too large, by 15 to 216%. For nuclei other than transition-metal guests' own, the method passed its check against 73 measured couplings of 45 centres: HSE06's median error in a coupling's size was 7%, with 65 within 30%. DD-PBE0's was 7%, r²SCAN's 10% and PBEsol's 19%. HSE06's median error in 16 measured quadrupole couplings' sizes was 8%, and 58 of 71 centres had the point group of their source's model. Signs weren't checked, and many of the measured values were read from abstracts or from others' tables. Another 8 measured centres have no finished calculation.", "known_error": "In tests in HSE06 on a few centres, the largest coupling of the atom with the most spin changed by up to 7% in a cell twice as large (5 centres, in SiC, AlN, Si₃N₄ and HfO₂), by up to 3% with a higher cutoff and finer grids (9 centres), and by under 1% when relaxed further (10). In the first two of those tests, weaker couplings changed by up to 11% and 6%. All of those were at the Γ point. For five more centres in smaller cells of InGaZnO₄, In₂O₃ and ZnO, three of them at a mean-value point, the higher cutoff and finer grids changed none by over 4%. In narrower gaps the spin reaches further, and the errors are larger: for Se⁺ in Si, in PBEsol, 512 sites on a mesh changed the nearest Si's coupling by about 20%, and a weaker one by over a factor of two. Each PAW file was tested on a few small radicals or free ions, against all-electron X2C in PySCF in the same functional, with the coupling's operator by our own code. Each isotope below has VASP's error in a for the worst test with s-like spin, and for the worst with pure p or d spin, whose a comes from polarisation alone, where there was such a test. Those errors are percentages of the all-electron HSE06 value, and a positive one lies on the side away from zero. With p or d spin, much of r²SCAN's and PBEsol's difference from HSE06 in a is this error in the core's treatment, so b and the atoms' spins compare the functionals more fairly. The field gradients weren't tested in that way. Quadrupole couplings of B, Zn, Ga, Ge and In may be somewhat off. Searching 61 defects again, with three times the random moves, found a lower state at 7 of their 183 stable charges (4%).", "definitions": "Couplings are for H = S·A·I, with the state's whole spin S, and include the sign of the isotope's magnetic moment. The isotropic part a is the contact term. The axial part b is half of the dipolar principal value of largest size, so an axial tensor has a + 2b along its axis and a − b across it. At g = 2, 28.0 MHz splits a line by 1 mT. Vzz is the electric field gradient's principal value of largest size, and η is |Vxx − Vyy|/|Vzz|. In the methods other than HSE06, b and Vzz are from the principal values whose axes lie nearest to HSE06's. An atom's spin is the net spin, in electrons, of all the space that is nearer to it than to any other atom, so a vacancy's is shared among its neighbours. The parts by angular momentum are those within its PAW sphere, which misses much of a diffuse orbital and can take in some of a neighbour's. Places are in Å from the defect's middle. They and the axes are in the Cartesian frame of the primitive cell below. A small v is a vacancy.", "notes": ["Spin lies in the d shell of Fe. Except in high-spin d⁵ and octahedral d³, the missing orbital term can change its couplings by up to a factor of three, or even their sign.", "The quadrupole coupling of Be may be somewhat too large, through its PAW file.", "In r²SCAN the a of Be is a little rough. "], "structure_in_HSE06": {"in_words": "One Be lies on a 4-fold site of Ga, with 4 N at 1.82 to 1.84 Å. One Fe lies on a 4-fold site of Ga, with 4 N at 1.95 to 1.99 Å. Those two atoms are 3.13 Å apart.", "atoms_as_element_x_y_z_spin": ["Be 1.57 0.00 0.01 0.01", "Fe -1.57 0.00 -0.01 4.13", "N 3.05 0.86 -0.60 0.01", "N 1.56 -1.73 -0.60 0.00", "N 0.08 0.87 -0.60 0.19", "N 1.56 0.00 1.84 0.00", "N -1.63 -1.86 -0.64 0.16", "N -1.63 0.00 1.97 0.16", "N -3.22 0.92 -0.64 0.15"]}, "spin_on_all_atoms_by_element": {"HSE06": {"Be": 0.01, "Fe": 4.13, "Ga": 0.1, "N": 0.76}, "DD-PBE0": {"Be": 0.01, "Fe": 4.07, "Ga": 0.11, "N": 0.81}, "r²SCAN": {"Be": 0.01, "Fe": 3.99, "Ga": 0.12, "N": 0.87}, "PBEsol": {"Be": 0.02, "Fe": 3.83, "Ga": 0.17, "N": 0.98}, "PBEsol on the mesh": {"Be": 0.02, "Fe": 3.83, "Ga": 0.18, "N": 0.98}}, "isotopes": {"⁵⁷Fe": {"I": "1/2", "γ/2π_MHz/T": 1.379, "natural_abundance_percent": 2.119, "tests_on_radicals": {"with pure d spin": {"all_electron_a_in_HSE06_MHz": -40.0, "VASP's_error_percent": {"HSE06": -3, "r²SCAN": 23, "PBEsol": 2}}}}, "⁹Be": {"I": "3/2", "γ/2π_MHz/T": -5.983, "Q_barn": 0.0529, "natural_abundance_percent": 100.0, "tests_on_radicals": {"with s-like spin": {"all_electron_a_in_HSE06_MHz": -180, "VASP's_error_percent": {"HSE06": 0, "r²SCAN": -8, "PBEsol": 1}}, "VASP's_error_in_b_in_HSE06_percent": -4}}, "⁶⁹Ga": {"I": "3/2", "γ/2π_MHz/T": 10.248, "Q_barn": 0.171, "natural_abundance_percent": 60.108, "tests_on_radicals": {"with s-like spin": {"all_electron_a_in_HSE06_MHz": 1783, "VASP's_error_percent": {"HSE06": -1, "r²SCAN": -3, "PBEsol": 0}}, "with pure p spin": {"all_electron_a_in_HSE06_MHz": -310, "VASP's_error_percent": {"HSE06": 22, "r²SCAN": 31, "PBEsol": 5}}, "VASP's_error_in_b_in_HSE06_percent": -2}}, "¹⁴N": {"I": "1", "γ/2π_MHz/T": 3.078, "Q_barn": 0.02044, "natural_abundance_percent": 99.632, "tests_on_radicals": {"with s-like spin": {"all_electron_a_in_HSE06_MHz": 127, "VASP's_error_percent": {"HSE06": 2, "r²SCAN": 13, "PBEsol": 5}}, "with pure p spin": {"all_electron_a_in_HSE06_MHz": 26.2, "VASP's_error_percent": {"HSE06": 6, "r²SCAN": 67, "PBEsol": 22}}, "VASP's_error_in_b_in_HSE06_percent": 3}}}, "about_the_shells": "No symmetry was imposed on the runs. The approximate point group has those of the crystal's operations that keep the nearby atoms within 0.07 Å (0.2 Å in a flexible network, if its bonds match), and the main spins and their couplings within 15%, in HSE06 or on a mesh if one was run. Spins and tensors are averaged over it, since the supercell and its k-point often have less symmetry than the defect. Where they split like nuclei by more than that, the group found is too low. A shell is the nuclei of one element that lie about as far from the defect's middle and whose principal values match within about 5% of the largest, by symmetry or by chance. Its values are their mean, and its place, neighbours and axis are those of one of them. Only the defect's own atoms, those with the most spin and the most strongly coupled are given, and none that lies nearly as close to the defect's image in the next cell. The values are for one frozen structure, whose spin can be gathered on fewer atoms than ESR finds. A real centre that hops or tunnels between like distortions shows their average, and one on another of the host's sites may differ.", "approximate_point_group": "C1", "shells": [{"nucleus": "⁵⁷Fe", "count": 1, "role": "the defect's own and the one with the most spin in HSE06", "place_Å": "-1.57 0.00 -0.01", "neighbours": "4 N at 1.95 to 1.99 Å", "spin_on_each_atom": {"HSE06": 4.134, "DD-PBE0": 4.066, "r²SCAN": 3.992, "PBEsol": 3.828, "PBEsol on the mesh": 3.828}, "spin_in_its_sphere_in_HSE06": {"s": 0.018, "p": 0.09, "d": 3.932}, "isotropic_a_MHz": {"HSE06": -15.1, "DD-PBE0": -14.2, "r²SCAN": -10.5, "PBEsol": -10.9, "PBEsol on the mesh": -10.9}, "core's_part_of_a_in_HSE06_MHz": -27.3, "axial_b_MHz": {"HSE06": 0.06, "DD-PBE0": 0.07, "r²SCAN": 0.07, "PBEsol": 0.1, "PBEsol on the mesh": 0.09}, "principal_values_in_HSE06_MHz": [-15.1, -15.1, -14.9], "axis_of_b_in_HSE06": "0.00 0.15 0.99"}, {"nucleus": "⁹Be", "count": 1, "role": "the defect's own", "place_Å": "1.57 0.00 0.01", "from_the_nearest_atom_with_the_most_spin_Å": 3.13, "neighbours": "4 N at 1.82 to 1.84 Å", "spin_on_each_atom": {"HSE06": 0.011, "DD-PBE0": 0.012, "r²SCAN": 0.013, "PBEsol": 0.016, "PBEsol on the mesh": 0.017}, "spin_in_its_sphere_in_HSE06": {"s": 0.001, "p": 0.004}, "isotropic_a_MHz": {"HSE06": -0.46, "DD-PBE0": -0.49, "r²SCAN": -0.44, "PBEsol": -0.57, "PBEsol on the mesh": -0.61}, "axial_b_MHz": {"HSE06": -0.35, "DD-PBE0": -0.35, "r²SCAN": -0.35, "PBEsol": -0.35, "PBEsol on the mesh": -0.35}, "principal_values_in_HSE06_MHz": [-1.17, -0.15, -0.05], "axis_of_b_in_HSE06": "0.99 -0.12 0.09", "quadrupole_coupling_eQVzz/h_MHz": {"HSE06": -0.06, "DD-PBE0": -0.06, "r²SCAN": -0.06, "PBEsol": -0.06, "PBEsol on the mesh": -0.06}}, {"nucleus": "⁶⁹Ga", "count": 2, "place_Å": "-0.01 2.70 0.00", "from_the_nearest_atom_with_the_most_spin_Å": 3.12, "neighbours": "4 N at 1.93 to 1.97 Å", "spin_on_each_atom": {"HSE06": 0.011, "DD-PBE0": 0.012, "r²SCAN": 0.013, "PBEsol": 0.017, "PBEsol on the mesh": 0.017}, "spin_in_its_sphere_in_HSE06": {"s": 0.003, "p": 0.005, "d": 0.004}, "isotropic_a_MHz": {"HSE06": 9.0, "DD-PBE0": 10.1, "r²SCAN": 10.6, "PBEsol": 14.2, "PBEsol on the mesh": 15.2}, "axial_b_MHz": {"HSE06": 1.08, "DD-PBE0": 1.15, "r²SCAN": 1.15, "PBEsol": 1.38, "PBEsol on the mesh": 1.37}, "principal_values_in_HSE06_MHz": [11.2, 8.39, 7.46], "axis_of_b_in_HSE06": "0.02 0.96 0.29", "η_in_HSE06": 0.82}, {"nucleus": "⁶⁹Ga", "count": 1, "place_Å": "-3.22 -2.76 0.00", "from_the_nearest_atom_with_the_most_spin_Å": 3.22, "neighbours": "4 N at 1.93 to 1.96 Å", "spin_on_each_atom": {"HSE06": 0.009, "DD-PBE0": 0.01, "r²SCAN": 0.011, "PBEsol": 0.014, "PBEsol on the mesh": 0.014}, "spin_in_its_sphere_in_HSE06": {"s": 0.002, "p": 0.004, "d": 0.004}, "isotropic_a_MHz": {"HSE06": 7.01, "DD-PBE0": 7.86, "r²SCAN": 8.39, "PBEsol": 11.3, "PBEsol on the mesh": 12.0}, "axial_b_MHz": {"HSE06": 0.92, "DD-PBE0": 0.97, "r²SCAN": 0.97, "PBEsol": 1.13, "PBEsol on the mesh": 1.11}, "principal_values_in_HSE06_MHz": [8.85, 6.48, 5.69], "axis_of_b_in_HSE06": "0.79 0.53 -0.29", "quadrupole_coupling_eQVzz/h_MHz": {"HSE06": -3.22, "DD-PBE0": -3.12, "r²SCAN": -3.05, "PBEsol": -2.76, "PBEsol on the mesh": -2.74}, "η_in_HSE06": 0.78}, {"nucleus": "⁶⁹Ga", "count": 1, "place_Å": "-4.80 0.00 0.00", "from_the_nearest_atom_with_the_most_spin_Å": 3.24, "neighbours": "4 N at 1.94 to 1.96 Å", "spin_on_each_atom": {"HSE06": 0.009, "DD-PBE0": 0.009, "r²SCAN": 0.01, "PBEsol": 0.013, "PBEsol on the mesh": 0.014}, "spin_in_its_sphere_in_HSE06": {"s": 0.002, "p": 0.004, "d": 0.003}, "isotropic_a_MHz": {"HSE06": 6.59, "DD-PBE0": 7.43, "r²SCAN": 8.03, "PBEsol": 10.9, "PBEsol on the mesh": 11.1}, "axial_b_MHz": {"HSE06": 0.86, "DD-PBE0": 0.91, "r²SCAN": 0.91, "PBEsol": 1.06, "PBEsol on the mesh": 1.05}, "principal_values_in_HSE06_MHz": [8.32, 6.12, 5.34], "axis_of_b_in_HSE06": "0.87 0.40 -0.28", "quadrupole_coupling_eQVzz/h_MHz": {"HSE06": 2.47, "DD-PBE0": 2.39, "r²SCAN": 2.38, "PBEsol": 2.08, "PBEsol on the mesh": 2.18}, "η_in_HSE06": 0.58}, {"nucleus": "⁶⁹Ga", "count": 1, "place_Å": "-1.62 -1.84 -2.59", "from_the_nearest_atom_with_the_most_spin_Å": 3.17, "neighbours": "4 N at 1.95 Å", "spin_on_each_atom": {"HSE06": 0.008, "DD-PBE0": 0.009, "r²SCAN": 0.01, "PBEsol": 0.013, "PBEsol on the mesh": 0.013}, "spin_in_its_sphere_in_HSE06": {"s": 0.002, "p": 0.004, "d": 0.003}, "isotropic_a_MHz": {"HSE06": 6.39, "DD-PBE0": 7.11, "r²SCAN": 7.6, "PBEsol": 10.1, "PBEsol on the mesh": 10.4}, "axial_b_MHz": {"HSE06": 0.94, "DD-PBE0": 1.0, "r²SCAN": 1.0, "PBEsol": 1.18, "PBEsol on the mesh": 1.19}, "principal_values_in_HSE06_MHz": [8.29, 5.83, 5.07], "axis_of_b_in_HSE06": "-0.01 0.14 0.99", "quadrupole_coupling_eQVzz/h_MHz": {"HSE06": 2.4, "DD-PBE0": 2.5, "r²SCAN": 2.65, "PBEsol": 2.9, "PBEsol on the mesh": 2.94}, "η_in_HSE06": 0.56}, {"nucleus": "⁶⁹Ga", "count": 2, "place_Å": "-3.21 2.75 0.00", "from_the_nearest_atom_with_the_most_spin_Å": 3.21, "neighbours": "4 N at 1.94 to 1.96 Å", "spin_on_each_atom": {"HSE06": 0.008, "DD-PBE0": 0.009, "r²SCAN": 0.009, "PBEsol": 0.013, "PBEsol on the mesh": 0.013}, "spin_in_its_sphere_in_HSE06": {"s": 0.002, "p": 0.004, "d": 0.003}, "isotropic_a_MHz": {"HSE06": 5.96, "DD-PBE0": 6.67, "r²SCAN": 7.09, "PBEsol": 9.58, "PBEsol on the mesh": 10.1}, "axial_b_MHz": {"HSE06": 0.86, "DD-PBE0": 0.91, "r²SCAN": 0.91, "PBEsol": 1.07, "PBEsol on the mesh": 1.06}, "principal_values_in_HSE06_MHz": [7.67, 5.49, 4.71], "axis_of_b_in_HSE06": "-0.12 0.96 0.27", "quadrupole_coupling_eQVzz/h_MHz": {"HSE06": 2.5, "DD-PBE0": 2.5, "r²SCAN": 2.55, "PBEsol": 2.49, "PBEsol on the mesh": 2.56}, "η_in_HSE06": 0.88}, {"nucleus": "¹⁴N", "count": 1, "place_Å": "-1.63 0.00 1.97", "from_the_nearest_atom_with_the_most_spin_Å": 1.98, "neighbours": "3 Ga at 1.94 to 1.95 Å and 1 Fe at 1.98 Å", "spin_on_each_atom": {"HSE06": 0.158, "DD-PBE0": 0.167, "r²SCAN": 0.179, "PBEsol": 0.195, "PBEsol on the mesh": 0.194}, "spin_in_its_sphere_in_HSE06": {"s": 0.01, "p": 0.095}, "isotropic_a_MHz": {"HSE06": 5.1, "DD-PBE0": 5.0, "r²SCAN": 6.39, "PBEsol": 4.6, "PBEsol on the mesh": 4.68}, "core's_part_of_a_in_HSE06_MHz": -1.44, "axial_b_MHz": {"HSE06": 0.96, "DD-PBE0": 0.98, "r²SCAN": 1.01, "PBEsol": 0.94, "PBEsol on the mesh": 0.94}, "principal_values_in_HSE06_MHz": [7.02, 4.17, 4.1], "axis_of_b_in_HSE06": "-0.02 0.00 1.00", "quadrupole_coupling_eQVzz/h_MHz": {"HSE06": -0.81, "DD-PBE0": -0.79, "r²SCAN": -0.78, "PBEsol": -0.77, "PBEsol on the mesh": -0.77}, "η_in_HSE06": 0.08}], "agreement_between_methods": {"about": "Each is against HSE06. The overlap is 1 − Σ|s − s′|/Σ(|s| + |s′|) over all atoms, and is 1 where their spins are the same. The counts and the mean are over the shells above that have a principal value of 5 MHz or more in HSE06, and the mean is of the changes' sizes, in the principal value whose axis lies nearest to that of HSE06's largest.", "DD-PBE0": {"overlap_of_the_atoms'_spins": 0.99, "shells_with_the_same_sign_of_a": "7 of 7", "same_strongest_shell": true, "mean_change_in_the_largest_principal_value_percent": 8}, "r²SCAN": {"overlap_of_the_atoms'_spins": 0.97, "shells_with_the_same_sign_of_a": "7 of 7", "same_strongest_shell": false, "mean_change_in_the_largest_principal_value_percent": 19}, "PBEsol": {"overlap_of_the_atoms'_spins": 0.94, "shells_with_the_same_sign_of_a": "7 of 7", "same_strongest_shell": false, "mean_change_in_the_largest_principal_value_percent": 43}}, "host_crystal": {"space_group": "P6_3mc", "primitive_cell_Å": ["3.1839 0.0000 0.0000", "-1.5920 2.7574 0.0000", "0.0000 0.0000 5.1846"], "supercell_matrix": [[3, -1, 1], [-2, -3, 2], [1, -2, -2]], "nearest_image_Å": 12.6}, "run_times": ["a rough start in PBEsol or PBEsol+U, an HSE06 relaxation, and the couplings in HSE06 and then in the three other methods, and in PBEsol on a mesh, in VASP (156 atoms): 13,737 s on 32 vCPUs (AMD EPYC)."]}